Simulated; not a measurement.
{"formula": "Na3Hg2", "space_group": "P4_2/mnm", "property": "plasma frequency and Fermi velocity", "method": {"name": "r²SCAN", "program": "The DFT code and BoltzTraP2 26.3.1", "known_error": "In our tests on 28 metals, its plasma frequencies missed the measured ones by 13% in the median and were mostly too high, most of all in the magnets Fe and FeSn, at 1.7 and 2.6 times the measured."}, "notes": ["BoltzTraP2 interpolated the bands from 666 irreducible k-points. The sums over the Fermi surface are at 300 K, without spin–orbit coupling. The plasma frequency is Drude's, unscreened. All electrons are taken to have one mean free path λ, which isn't calculated. Correlations that make electrons heavier are left out."], "caution": "The crystal's structure or ground state is in some doubt; see the notes after the results.", "structure": {"cell": {"a": 8.447, "c": 7.703}, "sites": [["Na", "4d", 0, 0.5, 0.25], ["Na", "4f", 0.1408, 0.1408, 0], ["Na", "4g", 0.2949, 0.7051, 0], ["Hg", "8j", 0.3739, 0.3739, 0.1914]], "relaxed_in": "r²SCAN", "starting_structure": "a measured one from the Crystallography Open Database"}, "values": {"plasma_frequency_eV": 3.37, "rms_fermi_velocity_1e5_m_per_s": 5.67, "resistivity_times_mean_free_path_1e-16_ohm_m2": 26.9, "lowest_plasma_frequency_eV": 2.86, "highest_plasma_frequency_eV": 4.21, "resistivity_times_mean_free_path_along_best_axis_1e-16_ohm_m2": 18.2, "resistivity_times_mean_free_path_along_worst_axis_1e-16_ohm_m2": 35.2}, "ground_state": {"method": "r²SCAN", "program": "dft", "energy_above_hull_meV_per_atom": 0, "magnetic_order": "none"}, "notes_on_the_results": {"notes": ["The plasma frequency is 2.86 eV in the ab plane and 4.21 along c, with a root mean square of 3.37. On their own k-mesh, these sums have 0.37 states per eV and atom at the Fermi level.", "The resistivity times λ is 35.2 × 10⁻¹⁶ Ω m² in the ab plane and 18.2 along c, with a harmonic mean of 26.9.", "The remaining notes are on the crystal's structure and ground state.", "Learned potentials relaxed some other structures of this formula and put them higher, and DFT didn't calculate them, so one may still be lower."]}, "run_times": {"this_property": ["r²SCAN single point with band energies, 9 runs (20 atoms, 5×5×5 k-mesh): from 13 s (bands at 24 k-points) to 80 s (bands at 666 k-points) on 16 vCPUs (AMD EPYC), summing to 5.7 min.", "BoltzTraP2, band interpolation and Boltzmann transport, 5 runs (20 atoms, 8 bands): from 3 s (24 irreducible k-points) to 9 s (666 irreducible k-points) on 4 vCPUs (AMD EPYC), summing to 24 s.", "Together these used 93 vCPU-minutes."]}}